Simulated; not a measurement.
{"formula": "Gd2US5", "space_group": "Pnma", "property": "Bader charges", "method": {"name": "r²SCAN, with Bader's analysis of the density", "program": "our DFT code", "known_error": "In our tests on over 100 crystals, our DFT code's and VASP's mean charges of an element differed by 0.01 e in the median, and by about 0.3 e at most, in perchlorates, where our DFT code's match a calculation with all the electrons."}, "notes": ["Sites are numbered by element in the order of the structure's list, and are given only where an element's atoms differ by 0.05 e or more.", "A Bader charge is not an oxidation state: in a salt it's usually smaller, and in an alloy it also counts how the atoms share the space.", "Our own script averages the atoms' charges, and gives any maximum of the density on a bond between two like atoms of a non-metal or metalloid to those atoms.", "The values leave out spin–orbit coupling.", "The remaining notes are on the crystal's structure and ground state.", "A partly filled 5f shell has several states in r²SCAN, and a calculation can end in one that is up to 0.1 eV per atom above the lowest, with another gap and another ranking of the magnetic orders.", "The ground state's moments on uranium are the spins alone, without the orbital moments that spin–orbit coupling brings. The real moments on uranium, and their order, may be quite different, or they may vanish.", "r²SCAN puts the filled 5f levels of uranium too high and the empty ones too low, so the real gap may be much wider than r²SCAN's.", "With spin–orbit coupling a gap in r²SCAN is usually too narrow, so it needn't be nearer the real one than the gap without.", "r²SCAN can choose the wrong magnetic order, or give one to a crystal that really has none."], "caution": "The crystal's structure or ground state is in some doubt; see the notes after the results.", "structure": {"cell": {"a": 11.763, "b": 8.013, "c": 7.449}, "sites": [["Gd", "8d", 0.1784, 0.0011, 0.0153], ["U", "4c", 0.489, 0.25, 0.0768], ["S", "4c", 0.2164, 0.25, 0.2973], ["S", "4c", 0.3149, 0.25, 0.8264], ["S", "4c", 0.4996, 0.25, 0.4604], ["S", "8d", 0.0998, 0.0436, 0.6601]], "relaxed_in": "r²SCAN", "starting_structure": "a calculated one from the Materials Project"}, "values": {"mean_charges_e": {"Gd": 1.95, "U": 2.13, "S": -1.2}, "charges_of_unlike_sites_e": {"S1": -1.26, "S2": -1.23, "S3": -1.26, "S4": -1.13}, "mean_basin_volumes_Å3": {"Gd": 16.6, "U": 18.6, "S": 24.7}}, "ground_state": {"method": "r²SCAN", "program": "our DFT code", "energy_above_hull_meV_per_atom": 0, "magnetic_order": "ferrimagnetic", "kind_of_order_is_decided_in_this_method": false}, "notes_on_the_results": {"notes": ["The remaining notes are on the crystal's structure and ground state.", "The magnetic order is undecided, since the lowest states are too close to rank with confidence.", "The gap depends on the order: in r²SCAN and on the same k-points, another state, with opposed spins and no net moment, has a gap that is 0.13 eV wider."]}, "run_times": {"this_property": ["Our DFT code, r²SCAN single point with Bader charges (32 atoms, 64 k-points, spin-polarised): 5.8 min on 16 vCPUs (AMD EPYC)."]}}